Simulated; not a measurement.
{"formula": "Rb2S2", "space_group": "P-62m", "property": "point defect", "of": {"defect": "Se on S's site", "site": ["S", "4h", "1/3", "2/3", 0.1786]}, "method": {"name": "HSE06 supercell at one k-point, with the atoms held where r²SCAN+rVV10 left them after a search in PBEsol, and corrected for its size", "program": "VASP 6.6.1, with our DFT code for the band gap and the permittivities, and pydefect 0.10.1 for the correction"}, "notes": ["Charges from +2 to −2 were calculated, in a supercell of 48 atoms whose images lie 10.7 Å apart. There, at one mean-value k-point, away from Γ, VASP relaxed 16 defect structures with PBEsol, and then, with r²SCAN+rVV10, the best at each charge that the defect held. A relaxation stops, often at its first step in the second functional, once it is predicted to gain under 4 meV more in the first or 8 meV in the second, and that gain is counted. One that runs out of steps may have up to 50 meV left. The size correction (after Kumagai and Oba) uses a static permittivity of 4.7 to 6.4 by axis. Of two sites it is on the one that is lowest at a charge of 0, by 0.04 eV in PBEsol. Its other charges were started only there, and on another site its levels may differ.", "An electron that might trap itself beside it wasn't sought.", "The remaining notes are on the crystal's structure and ground state.", "The gap in r²SCAN+rVV10 is typically 20 to 30% too narrow, by our tests."], "caution": "Some of these results are doubtful; see the notes after them.", "structure": {"cell": {"a": 8.855, "c": 5.981}, "sites": [["Rb", "3f", 0.3054, 0, 0], ["Rb", "3g", 0.6408, 0, 0.5], ["S", "2e", 0, 0, 0.3228], ["S", "4h", "1/3", "2/3", 0.1786]], "relaxed_in": "r²SCAN+rVV10", "starting_structure": "a calculated one from the Materials Project"}, "values": {"stable_charges": null, "transition_levels": null}, "ground_state": {"method": "r²SCAN+rVV10", "program": "our DFT code", "energy_above_hull_meV_per_atom": 0, "magnetic_order": "none"}, "notes_on_the_results": {"notes": ["VASP then ran HSE06 on four of the defect's structures and on the perfect cell, with the atoms held. Those are the states that were stable in r²SCAN or might become so, and the hybrid hasn't tested any other charge. The valence-band top is the perfect cell's highest level, moved by r²SCAN's step from its k-point to the true top, and the gap of 2.7 eV is HSE06's by our DFT code.", "Its levels in HSE06 aren't settled, since not every run finished soundly.", "Counting from the valence-band top, the study from r²SCAN+rVV10's energies, in the same gap, has (+1/0) at 0.44 eV; (0/−2) at 1.98 eV. That study's energy at a charge of +1 isn't plain r²SCAN's, whose self-interaction tends to spread a carrier. The trapped hole's energy is taken from its orbital, as calculated in the same structure without that carrier. Not all of that study's levels are settled.", "These further numbers aren't settled. By HSE06's own states, at 0, −1 and −2, (0/−2) lies 0.50 eV below the conduction-band bottom.", "Another form of this crystal is 1 meV per atom lower, so this one may be unstable to a distortion that this supercell can't hold."], "on_the_method": {"known_error": "This sort of defect wasn't checked systematically, but donors' levels deeper than 0.1 eV were 0.3 eV from measured ones on average, and anion vacancies' 0.5 eV."}}, "run_times": {"this_property": ["Our DFT code, r²SCAN single point, 2 runs (12 atoms): 10 s (36 k-points) and 16 s (175 k-points) on 4 vCPUs (AMD EPYC).", "Our DFT code, r²SCAN single point with band energies (12 atoms, 36 k-points, bands at 45 k-points): 9 s on 16 vCPUs (AMD EPYC).", "Our DFT code, r²SCAN single point with band energies, 2 runs (12 atoms, 36 k-points): 13 s (bands at 13 k-points) and 15 s (bands at 11 k-points) on 4 vCPUs (AMD EPYC).", "Our DFT code, HSE06 single point (12 atoms, 36 k-points): 38 s on 16 vCPUs (AMD EPYC).", "Our DFT code, r²SCAN single point with band energies (12 atoms, 80 k-points, bands at 4 k-points): 12 s on 4 vCPUs (AMD EPYC).", "Our DFT code, r²SCAN DFPT Γ-point phonons, permittivity and Born charges with their ground state (12 atoms, 45 k-points, further k-points of its own for the field's response): 40 s on 16 vCPUs (AMD EPYC).", "pydefect, finite-size charge corrections, 30 runs: 2 to 5 s each on 4 vCPUs, summing to 1.7 min.", "Its runs, timed or not, include those on the perfect crystal, and the semilocal search for the defect's structures."]}}